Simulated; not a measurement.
{"material": "amorphous Sb₃₂Si₇Te₆₁", "nominal_atomic_percent": {"Sb": 32.0, "Si": 7.0, "Te": 61.0}, "how_its_cells_were_made": "A learned potential (a NEP) cooled 6 melts of about 100 atoms (starting temperature 1200 K) at 0.7 to 2.1 K/ps, under 0.3 GPa, and another, PET-MAD, annealed them. VASP, in r²SCAN+rVV10 without spin, then relaxed each glass's atoms and volume at 0 K. The melts were cooled under a load, which was chosen to bring six trial glasses near their measured densities. So fast a quench leaves more disorder than a real glass has, and the composition may really crystallise or unmix.", "cell": "Number 1 of 6. One cell's values scatter about the glass's.", "atoms_in_the_cell": {"Sb": 32, "Si": 7, "Te": 61}, "structure": {"method": "A learned potential's quench, last relaxed in r²SCAN+rVV10 by our DFT code.", "cubic_cell_side_angstrom": 15.221, "positions_angstrom": {"Sb": [[8.72, 3.73, 4.25], [1.58, 4.11, 7.09], [7.4, 6.57, 1.04], [11.65, 4.31, 4.79], [2.61, 11.37, 12.22], [10.9, 12.56, 4.81], [6.39, 5.81, 12.01], [6.07, 2.5, 14.8], [7.34, 6.12, 5.19], [4.68, 3.14, 10.86], [2.5, 7.53, 9.64], [13.92, 7.86, 1.84], [8.85, 11.98, 14.84], [12.86, 1.7, 5.6], [6.74, 12.75, 8.17], [6.39, 1.45, 9.14], [3.65, 7.5, 5.44], [13.48, 4.44, 14.87], [0.94, 11.77, 0.74], [11.3, 8.64, 14.09], [3.28, 8.41, 2.68], [0.34, 7.75, 13.35], [10.38, 6.82, 10.58], [3.03, 13.59, 1.81], [13.98, 12.71, 11.49], [2.97, 14.57, 7.46], [1.06, 0.53, 1.37], [3.07, 3.08, 3.66], [0.19, 4.2, 10.88], [14.5, 11.0, 6.48], [11.1, 8.38, 5.74], [11.1, 11.52, 8.85]], "Si": [[5.77, 0.03, 5.33], [5.88, 7.88, 8.57], [8.0, 14.99, 1.98], [10.19, 3.41, 8.51], [12.97, 0.9, 13.41], [11.73, 1.29, 1.11], [4.98, 11.03, 0.04]], "Te": [[4.64, 14.0, 9.7], [5.48, 5.88, 3.01], [0.09, 6.03, 8.58], [4.47, 1.79, 6.6], [7.88, 12.56, 2.52], [0.58, 9.66, 11.08], [0.02, 14.04, 9.38], [6.07, 1.07, 3.05], [4.49, 13.4, 14.6], [10.87, 3.92, 10.88], [5.06, 8.97, 10.66], [5.15, 5.89, 14.54], [0.92, 10.01, 3.18], [15.15, 2.06, 13.54], [8.76, 7.23, 12.86], [1.07, 12.69, 4.36], [2.91, 9.67, 14.52], [11.04, 1.15, 7.7], [13.37, 6.3, 12.24], [7.9, 0.22, 14.74], [4.16, 1.42, 13.0], [6.8, 10.36, 13.69], [7.92, 14.82, 6.55], [8.42, 7.56, 8.46], [1.29, 0.91, 4.21], [9.39, 9.87, 10.51], [1.12, 5.06, 4.38], [10.04, 9.9, 1.06], [13.82, 9.84, 14.74], [0.92, 13.48, 13.26], [12.43, 14.34, 15.2], [12.37, 10.23, 4.02], [5.71, 9.23, 6.43], [12.96, 9.37, 8.35], [1.63, 8.79, 6.86], [9.39, 10.99, 6.64], [7.85, 3.47, 12.79], [8.71, 4.05, 1.44], [11.06, 2.48, 14.16], [8.52, 13.25, 10.31], [10.8, 11.23, 12.59], [11.61, 6.4, 1.03], [13.33, 6.69, 4.72], [2.75, 2.85, 0.9], [4.54, 5.73, 8.33], [1.43, 11.87, 8.28], [7.76, 3.76, 7.98], [8.26, 0.76, 11.17], [12.89, 13.4, 6.69], [2.27, 5.68, 12.09], [8.93, 7.95, 3.78], [5.24, 10.43, 2.51], [13.48, 2.76, 2.15], [0.55, 5.98, 0.78], [11.49, 5.26, 7.44], [14.28, 13.39, 2.49], [14.65, 2.3, 7.64], [12.39, 15.1, 11.21], [2.22, 2.22, 9.82], [4.44, 13.09, 5.51], [10.19, 0.72, 3.01]]}}, "density": {"method": "The volume that VASP's r²SCAN+rVV10 gave after the learned potential's quench.", "known_error": "It was about 4% under the measured density in 32 chalcogenide glasses and films.", "g_per_cm3": 5.59}, "thermal_conductivity": {"method": "Calculated by the harmonic theory of Allen and Feldman, in r²SCAN+rVV10 without spin, by our plane-wave PAW DFT code. That relaxed the cell's atoms again at its volume, to 0.003 eV/Å, and found its force constants by perturbation theory, at 300 eV and Γ. They were interpolated to 4×4×4 wavevectors. The long-ranged forces of the Born charges are left out in this cell, where the filled and empty levels at that k-point, which may be a defect's, lie within 0.5 eV, and the levels there are smeared by 0.05 eV. A mode's diffusivity sums its couplings to the others by the heat flux, and we gave that sum's delta function a Gaussian's standard deviation of 0.28 meV, which is four spacings of the lower half of the modes. The modes have Bose–Einstein statistics, and the structure is frozen at every temperature. Anharmonicity, the long free paths of sound waves, any electrons' heat and a film's interfaces are left out.", "known_error": "It usually reads low, and it failed its check on changes. For about 35 chalcogenide glasses and films at room temperature, it gave a median of about 0.75 of the measured value, and 0.6 to 1.15 for eight in ten. Most bulk selenides read about 0.7, as did Ge₂Sb₂Te₅, the best-measured film, while one laboratory's films and two Te-rich glasses mostly read high. It followed the changes among bulk Ge–Ga–Se glasses, but among like tellurides it did worse than assuming none. Other temperatures are unchecked, and many such glasses soften or crystallise below 600 K.", "at_300_k_w_per_m_k": 0.139, "along_x_y_and_z_at_300_k_w_per_m_k": [0.141, 0.128, 0.148], "by_temperature_w_per_m_k": {"100 K": 0.131, "150 K": 0.136, "200 K": 0.138, "250 K": 0.139, "300 K": 0.139, "400 K": 0.14, "500 K": 0.14, "600 K": 0.14}}, "notes_on_the_results": {"remarks": ["1 of the 6 melts showed Bragg peaks at first, and ended amorphous only when cooled again, faster."]}, "run_times": ["r²SCAN+rVV10 relaxation, perturbation theory and Allen–Feldman sums in our DFT code (100 atoms): 2,829 s on 16 vCPUs (AMD EPYC)."]}